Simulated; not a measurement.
{"formula": "CuNi2IrO6", "space_group": "P1", "property": "Bader charges", "method": {"name": "r²SCAN+U (U = 3 eV on Cu and 2.4 eV on Ni), with Bader's analysis of the density", "program": "our DFT code", "known_error": "In our tests on over 100 crystals, our DFT code's and VASP's mean charges of an element differed by 0.01 e in the median, and by about 0.3 e at most, in perchlorates, where our DFT code's match a calculation with all the electrons."}, "notes": ["Sites are numbered by element in the order of the structure's list, and are given only where an element's atoms differ by 0.05 e or more.", "A Bader charge is not an oxidation state: in a salt it's usually smaller, and in an alloy it also counts how the atoms share the space.", "Our own script averages the atoms' charges, and gives any maximum of the density on a bond between two like atoms of a non-metal or metalloid to those atoms.", "The values leave out spin–orbit coupling.", "The remaining notes are on the crystal's structure and ground state.", "The magnetic orders were compared without spin–orbit coupling, which is strong on Ir, and can change which is lowest.", "r²SCAN+U can choose the wrong magnetic order, or give one to a crystal that really has none.", "Where Cu is beyond divalent, the gap and the moments can be false: r²SCAN with a U gave both to LaCuO₃, whose films are paramagnetic metals (Wang et al., arXiv:2504.07369, 2025).", "With a U, an order of the d orbitals can distort a crystal far more than it really does."], "caution": "The crystal's structure or ground state is in some doubt; see the notes after the results.", "values": {"mean_charges_e": {"Cu": 1.26, "Ni": 1.38, "Ir": 2.16, "O": -1.03}, "charges_of_unlike_sites_e": {"O1": -1.01, "O2": -1.04, "O3": -0.98, "O4": -1.05, "O5": -1.04, "O6": -1.06}, "mean_basin_volumes_Å3": {"Cu": 9.0, "Ni": 8.5, "Ir": 10.8, "O": 10.8}}, "structure": {"cell": {"a": 4.964, "b": 5.099, "c": 5.31, "alpha": 63, "beta": 89.52, "gamma": 61.62}, "sites": [["Cu", "1a", 0, 0, 0], ["Ni", "1a", 0.2064, 0.5817, 0.6106], ["Ni", "1a", 0.7201, 0.5671, 0.1282], ["Ir", "1a", 0.5143, 0.9731, 0.5291], ["O", "1a", 0.1284, 0.0863, 0.3137], ["O", "1a", 0.307, 0.0863, 0.8129], ["O", "1a", 0.4443, 0.4242, 0.3409], ["O", "1a", 0.5915, 0.512, 0.7993], ["O", "1a", 0.7977, 0.7946, 0.3153], ["O", "1a", 0.9076, 0.7863, 0.8135]], "relaxed_in": "r²SCAN+U (U = 3 eV on Cu and 2.4 eV on Ni)", "starting_structure": "a calculated one from the Alexandria database"}, "ground_state": {"method": "r²SCAN+U", "program": "our DFT code", "energy_above_hull_meV_per_atom": 67, "magnetic_order": "ferrimagnetic"}, "notes_on_the_results": {"notes": ["The remaining notes are on the crystal's structure and ground state.", "The crystal's relaxation began in space group R3 with 10 atoms in the primitive cell, and didn't keep that symmetry.", "The crystal has moments on Ir, which has no U, and in our tests on such compounds so narrow a gap in r²SCAN+U was typically a seventh of HSE06's."]}, "run_times": {"this_property": ["Our DFT code, r²SCAN+U single point with Bader charges (10 atoms, 384 k-points, spin-polarised): 79 s on 16 vCPUs (AMD EPYC)."]}}